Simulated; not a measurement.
{"formula": "Sr3CaLa2Te6", "space_group": "C2/m", "property": "band gap", "method": {"name": "HSE06, without phonons or spin–orbit coupling, but for the values that name the coupling", "program": "dft", "known_error": "In our tests HSE06 closed several narrow gaps, of up to 0.3 eV, and an optical one of 0.75 eV. A zero can also be false where the real crystal has a lower symmetry."}, "notes": ["The calculation keeps the crystal's symmetry, so it could miss a gap that needs orbitals or charges to order, or atoms to pair."], "values": {"band_gap_eV": 0.0, "band_gap_with_spin_orbit_eV": 0.0}, "structure": {"cell": {"a": 20.179, "b": 4.593, "c": 9.28, "beta": 103.77}, "sites": [["Sr", "2a", 0, 0, 0], ["Sr", "4i", 0.3333, 0, 0.664], ["Ca", "2c", 0, 0, 0.5], ["La", "4i", 0.332, 0, 0.1617], ["Te", "4i", 0.1638, 0, 0.5873], ["Te", "4i", 0.1667, 0, 0.0845], ["Te", "4i", 0.4982, 0, 0.2585]], "relaxed_in": "r²SCAN+rVV10", "starting_structure": "a calculated one from the Alexandria database"}, "ground_state": {"method": "r²SCAN+rVV10", "program": "dft", "energy_above_hull_meV_per_atom": 37, "band_gap_eV": 0.0, "band_gap_with_spin_orbit_eV": 0.0, "magnetic_order": "none"}, "notes_on_the_results": {"notes": ["When HSE06 is made self-consistent with spin–orbit coupling, there is still no gap."]}, "run_times": {"this_property": ["HSE06 single point with band energies (12 atoms, 36 k-points, bands at 10 k-points): 38 s on 16 vCPUs (AMD EPYC).", "r²SCAN+SOC single point with band energies (12 atoms, 80 k-points, with a search for the band edges over many further k-points): 87 s on 16 vCPUs (AMD EPYC).", "HSE06+SOC single point with band energies (12 atoms, 36 k-points, bands at 4 k-points): 3.3 min on 32 vCPUs (AMD EPYC).", "r²SCAN single point (12 atoms, 24 k-points): 9 s on 4 vCPUs (AMD EPYC).", "r²SCAN single point (12 atoms, 240 k-points): 17 s on 16 vCPUs (AMD EPYC).", "r²SCAN single point with band energies (12 atoms, 135 k-points, bands at 178 k-points): 22 s on 16 vCPUs (AMD EPYC).", "Together these used 2.5 vCPU-hours."]}}